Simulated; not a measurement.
{"formula": "C20H40Cl2CoN8O6", "space_group": "P-1", "property": "magnetic ordering temperature, exchange couplings and magnons", "method": {"name": "r²SCAN+rVV10 fit to collinear orders' energies, with a classical Monte Carlo", "program": "The DFT code and UppASD 6.0.2", "known_error": "On insulators in our tests, it came within a quarter of the measured ordering temperature for 8 of 17, and was mostly too high."}, "notes": ["These values belong to the calculated collinear order, which may well not be the real one, and another order would have others.", "The couplings are from the energies of collinear orders, with the relaxed crystal held. 12 runs were made, in cells of up to 154 atoms. The k-meshes have 8 to 12 points.", "The remaining notes are on the crystal's structure and ground state.", "Without a U, the gap in r²SCAN+rVV10 of a compound with moments on an open d shell can be several times too narrow.", "r²SCAN+rVV10 can choose the wrong magnetic order, or give one to a crystal that really has none."], "caution": "Some of these results are doubtful; see the notes after them.", "structure": {"cell": {"a": 7.763, "b": 9.813, "c": 10.168, "alpha": 115.2, "beta": 90.61, "gamma": 95.24}, "sites": [["N", "2i", 0.0724, 0.033, 0.2123], ["N", "2i", 0.1773, 0.9941, 0.394], ["N", "2i", 0.2362, 0.9199, 0.9133], ["N", "2i", 0.4273, 0.7667, 0.7919], ["H", "2i", 0.0172, 0.4516, 0.7614], ["H", "2i", 0.0442, 0.2693, 0.3366], ["H", "2i", 0.085, 0.3233, 0.1281], ["H", "2i", 0.1391, 0.2552, 0.9678], ["H", "2i", 0.1427, 0.8146, 0.1797], ["H", "2i", 0.1819, 0.5525, 0.2303], ["H", "2i", 0.1774, 0.2185, 0.5644], ["H", "2i", 0.2128, 0.6872, 0.879], ["H", "2i", 0.197, 0.8004, 0.4241], ["H", "2i", 0.2251, 0.9714, 0.5843], ["H", "2i", 0.3161, 0.5454, 0.0433], ["H", "2i", 0.3203, 0.5573, 0.524], ["H", "2i", 0.3575, 0.1175, 0.8968], ["H", "2i", 0.3571, 0.352, 0.2682], ["H", "2i", 0.4035, 0.0763, 0.2535], ["H", "2i", 0.4655, 0.6312, 0.1592], ["H", "2i", 0.4507, 0.5428, 0.7442], ["H", "2i", 0.4815, 0.8786, 0.3422], ["H", "2i", 0.5128, 0.6606, 0.5124], ["H", "2i", 0.4981, 0.8431, 0.4963], ["Co", "1a", 0, 0, 0], ["C", "2i", 0.0847, 0.1669, 0.3364], ["C", "2i", 0.1294, 0.9313, 0.2507], ["C", "2i", 0.1505, 0.1446, 0.4502], ["C", "2i", 0.2572, 0.917, 0.4704], ["C", "2i", 0.2807, 0.7804, 0.8647], ["C", "2i", 0.3601, 0.999, 0.8697], ["C", "2i", 0.4525, 0.9217, 0.4572], ["C", "2i", 0.4612, 0.5729, 0.5451], ["C", "2i", 0.4791, 0.905, 0.7942], ["C", "2i", 0.503, 0.6269, 0.7074], ["O", "2i", 0.0819, 0.5057, 0.2605], ["O", "2i", 0.0995, 0.2263, 0.0441], ["O", "2i", 0.34, 0.622, 0.1436], ["Cl", "2i", 0.243, 0.3645, 0.8322]], "relaxed_in": "r²SCAN+rVV10", "starting_structure": "a measured one from the Crystallography Open Database"}, "values": {"curie_temperature_K": null}, "ground_state": {"method": "r²SCAN+rVV10", "program": "dft", "energy_above_hull_meV_per_atom": 134, "magnetic_order": "ferromagnetic", "kind_of_order_is_decided_in_this_method": false}, "notes_on_the_results": {"notes": ["The fit is too poor for any of the figures below to be given as a value. Such a misfit comes from couplings of more than two spins, from orbitals that are filled differently in different orders, or from longer couplings than could be fitted.", "They are fitted to E = −Σ J e·e over pairs of unit vectors, so a positive J favours parallel spins. There are 3 couplings, out to 10.2 Å, which take in those of longer bonds. Of the couplings, 2 are too small to tell from none, and taken as none. The fit misses the energies by 0.00 meV per spin, where those energies span 0.01 meV per spin. The spins are Co 3.0 μB, by the orders' net moments.", "No coupling reaches 0.01 meV, so its spins are as good as free, and there are no values.", "The remaining notes are on the crystal's structure and ground state.", "Its volume ends 5% smaller than in the measured structure from which it began. The calculation leaves out thermal and zero-point expansion.", "The magnetic order is undecided, since the lowest states are too close to rank with confidence. The spins lie 7.8 Å or more apart and hardly couple, so they would be paramagnetic at all but the lowest temperatures."]}, "run_times": {"this_property": ["r²SCAN+rVV10 single point, 12 runs (154 atoms, spin-polarised): from 35 s (9 k-points) to 75 s (8 k-points) on 16 vCPUs (AMD EPYC), summing to 11 min."]}}